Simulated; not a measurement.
{"formula": "K2PaMoO6", "space_group": "I4/mmm", "property": "altermagnetism and spin splitting", "method": {"name": "r²SCAN", "program": "dft", "known_error": "Its classing of a given order agreed with a second analysis for all 137 antiferromagnets in our tests, so it is as sure as the calculated order and structure."}, "notes": ["These values belong to the calculated collinear order, which may well not be the real one, and another order would have others.", "The values leave out spin–orbit coupling.", "The remaining notes are on the crystal's structure and ground state.", "Few compounds of Pa have been made, so a missing competing phase is likelier than usual.", "r²SCAN can choose the wrong magnetic order, or give one to a crystal that really has none."], "caution": "The crystal's structure or ground state is in some doubt; see the notes after the results.", "structure": {"cell": {"a": 5.874, "c": 8.343}, "sites": [["K", "4d", 0, 0.5, 0.25], ["Pa", "2a", 0, 0, 0], ["Mo", "2b", 0, 0, 0.5], ["O", "4e", 0, 0, 0.2746], ["O", "8h", 0.2562, 0.2562, 0]], "relaxed_in": "r²SCAN", "starting_structure": "a calculated one from the Alexandria database"}, "values": {"is_altermagnet": false, "largest_spin_moment_within_a_sphere_μB": 0.45}, "ground_state": {"method": "r²SCAN", "program": "dft", "energy_above_hull_meV_per_atom": 71, "magnetic_order": "antiferromagnetic"}, "notes_on_the_results": {"notes": ["In the calculated order, spins are opposed in 2/3 of the Mo–Mo pairs at 5.88 Å and in none at 8.31 Å. The real crystal's pattern can be another.", "It isn't an altermagnet, since a translation takes one spin's atoms to the other's, which makes the two spins' bands the same at every k-point. None of the orders that were searched is one.", "The remaining notes are on the crystal's structure and ground state.", "Against the structure on which the magnetic orders were first compared, the lowest one's relaxation shifts atoms by up to 0.07 Å.", "Without a U, the gap in r²SCAN of a compound with moments on an open d shell can be several times too narrow."]}}